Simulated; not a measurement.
{"formula": "LiBaP", "space_group": "P-6m2", "property": "relaxed structure and formation energy", "method": {"name": "r²SCAN+rVV10", "program": "dft"}, "notes": ["A learned potential took the relaxation's first steps, and DFT finished it. No distortion of lower symmetry was looked for, except any that an order of spins or orbitals brings, so the crystal may be unstable against one.", "The hull is built from a list of measured and predicted phases of these elements, in the same method. Most of those were relaxed by a learned potential and then loosely by DFT, which in a few left the potential's cell as it was.", "The formation energy is relative to bcc Li, bcc Ba and black P (measured enthalpies usually start from red P or else from white P, which lies higher).", "A real form can lie above another if it is made at high pressure or temperature. DFT can also misrank two forms, as r²SCAN puts rutile above anatase, and hcp Co above bcc."], "caution": "Some of these results are doubtful; see the notes after them.", "values": {"formation_energy_eV_per_atom": -1.078, "energy_above_hull_meV_per_atom": 38, "cohesive_energy_eV_per_atom": 3.54, "band_gap_eV": 1.01, "gap_is_direct": true, "least_direct_gap_eV": 1.01, "density_g_per_cm3": 3.87, "volume_Å3_per_atom": 25.1, "magnetic_order": "none", "dimensions_of_bonding": 3, "is_polar": false, "nearest_neighbours_Å": {"Li–P": 2.54, "Ba–P": 3.39}, "neighbours": {"Li": "3 P at 2.54 Å [LiP₃ trigonal plane]", "Ba": "6 P at 3.39 Å and 6 Li at 3.39 Å [BaP₆ trigonal prism]", "P": "3 Li at 2.54 Å and 6 Ba at 3.39 Å"}, "lowest_mixture_of_other_formulas": [{"formula": "Li4BaP2", "space_group": "R-3m", "share_of_atoms": 0.583, "formation_energy_eV_per_atom": -0.944, "structure_is_by_analogy": true}, {"formula": "Ba3P2", "space_group": "I-42d", "share_of_atoms": 0.417, "formation_energy_eV_per_atom": -1.259, "structure_is_from": "the Materials Project"}], "energy_above_that_mixture_meV_per_atom": -3}, "structure": {"cell": {"a": 4.399, "c": 4.492}, "sites": [["Li", "1a", 0, 0, 0], ["Ba", "1d", "1/3", "2/3", 0.5], ["P", "1e", "2/3", "1/3", 0]], "relaxed_in": "r²SCAN+rVV10", "before_relaxation": {"source": "a calculated one from the Materials Project", "space_group": "P-6m2", "cell": {"a": 4.415, "c": 4.524}, "sites": [["Li", "1a", 0, 0, 0], ["Ba", "1d", "1/3", "2/3", 0.5], ["P", "1e", "2/3", "1/3", 0]]}}, "notes_on_the_results": {"notes": ["Through its 3 P, Li shares edges with 6 Ba, and corners with 6 Li (Li–P–Li 120°) and 6 Ba. Through its 6 P, Ba shares faces with 2 Ba, edges with 6 Li and 6 Ba, and corners with 6 Li and 12 Ba (Ba–P–Ba 136°).", "The crystal lies 38 meV per atom above another structure of this formula, one from the Materials Project in space group P6_3/mmc. That structure has a formation energy of −1.116 eV per atom and 25.5 Å³ per atom, and is listed with 6 atoms in its primitive cell. On its own mesh of k-points, that structure's gap is 1.3 eV in r²SCAN+rVV10. The Materials Project or the COD lists a sample in that space group.", "The relaxed crystal is itself among the listed phases, one from the Materials Project, and the Materials Project or the COD lists a sample in its space group.", "No moments survive from a start with parallel spins.", "The band gap is direct, at Γ.", "At its size, the gap in r²SCAN+rVV10 is typically 20 to 40% too narrow, by our tests, and can be under half the real one."], "on_the_method": {"known_error": "On compounds with a large volume per atom in our tests, it missed measured formation enthalpies by 0.06 eV per atom and volumes by 1.7% on average. Its competing phases and elements may have used any of our builds. Put on one zero, their energies agreed within 0.13 meV per atom in nine of ten, but about one magnetic run in fifty ended in another state."}}, "run_times": {"relaxation_and_ground_state": ["r²SCAN+rVV10 single point, 2 runs (3 atoms): 7 s (5×5×5 k-mesh, spin-polarised) and 7 s (9×9×9 k-mesh) on 4 vCPUs (AMD EPYC).", "r²SCAN+rVV10 relaxation (3 atoms, 5×5×5 k-mesh, 5 steps): 9 s on 4 vCPUs (AMD EPYC).", "r²SCAN+rVV10 single point with band energies, 2 runs (3 atoms, 135 k-points): 4 s (bands at 3 k-points) and 7 s (bands at 88 k-points) on 4 vCPUs (AMD EPYC).", "Together these used 2.3 vCPU-minutes."]}}